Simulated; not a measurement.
{"formula": "Sc6CuAg5", "space_group": "Immm", "property": "relaxed structure and formation energy", "method": {"name": "r²SCAN", "program": "dft", "known_error": "On alloys and other crystals with few anions or none in our tests, it missed measured formation enthalpies by 0.05 eV per atom and volumes by 1.5% on average. Its competing phases and elements may have used any of our builds. Put on one zero, their energies agreed within 0.13 meV per atom in nine of ten, but about one magnetic run in fifty ended in another state."}, "notes": ["A learned potential took the relaxation's first steps, and DFT finished it. No distortion of lower symmetry was looked for, except any that an order of spins or orbitals brings, so the crystal may be unstable against one.", "The hull is built from a list of measured and predicted phases of these elements, in the same method. Most of those were relaxed by a learned potential and then loosely by DFT, which in a few left the potential's cell as it was.", "In our tests the cohesive energies of 22 transition metals missed by 0.4 eV per atom on average, and a compound carries its elements' errors in proportion.", "The states at the Fermi level are averaged over about 0.1 eV.", "A label such as Sc1 counts that element's sites, in the structure's order.", "The formation energy is relative to hcp Sc (ferromagnetic in r²SCAN, unlike the real metal; the moments lower that metal by about 40 meV per Sc atom), fcc Cu and fcc Ag.", "Our list of phases has no other structure of this formula, so none was compared."], "structure": {"cell": {"a": 4.781, "b": 6.797, "c": 14.352}, "sites": [["Sc", "4g", 0, 0.2396, 0], ["Sc", "8l", 0, 0.2554, 0.3377], ["Cu", "2b", 0, 0.5, 0.5], ["Ag", "2c", 0.5, 0.5, 0], ["Ag", "4i", 0, 0, 0.1716], ["Ag", "4j", 0.5, 0, 0.3325]], "relaxed_in": "r²SCAN", "before_relaxation": {"source": "a calculated one from the Alexandria database", "space_group": "Immm", "cell": {"a": 4.84, "b": 6.788, "c": 14.526}, "sites": [["Sc", "4g", 0, 0.2401, 0], ["Sc", "8l", 0, 0.2552, 0.3375], ["Cu", "2b", 0, 0.5, 0.5], ["Ag", "2c", 0.5, 0.5, 0], ["Ag", "4i", 0, 0, 0.1709], ["Ag", "4j", 0.5, 0, 0.333]]}}, "values": {"formation_energy_eV_per_atom": -0.259, "energy_above_hull_meV_per_atom": 8, "cohesive_energy_eV_per_atom": 3.79, "band_gap_eV": 0.0, "states_at_fermi_level_per_eV_per_atom": 0.68, "unenhanced_sommerfeld_coefficient_mJ_per_K2_per_mol_of_atoms": 1.61, "density_g_per_cm3": 6.21, "volume_Å3_per_atom": 19.43, "magnetic_order": "none", "dimensions_of_bonding": 3, "is_polar": false, "nearest_neighbours_Å": {"Sc–Cu": 2.86, "Sc–Ag": 2.9}, "neighbours": {"Sc1": "2 Cu at 2.89 Å, 6 Ag (2 at 2.95, 2 at 2.97 and 2 at 2.99 Å) and 6 Sc (1 at 3.26, 4 at 3.34 and 1 at 3.54 Å)", "Sc2": "1 Cu at 2.86 Å, 7 Ag at 2.90 to 2.96 Å and 6 Sc (1 at 3.33, 2 at 3.34 and 3 at 3.47 Å)", "Cu": "8 Sc (4 at 2.86 and 4 at 2.89 Å) and 6 Ag (2 at 3.40 and 4 at 3.43 Å)", "Ag1": "8 Sc (4 at 2.90 and 4 at 2.97 Å), 4 Ag at 3.39 Å and 2 Cu at 3.40 Å", "Ag2": "8 Sc (4 at 2.91 and 4 at 2.95 Å) and 4 Ag (2 at 3.32 and 2 at 3.40 Å)", "Ag3": "8 Sc (2 at 2.95, 4 at 2.96 and 2 at 2.99 Å) and 6 Ag (2 at 3.32, 2 at 3.39 and 2 at 3.40 Å)"}, "lowest_mixture_of_other_formulas": [{"formula": "ScAg", "space_group": "Pm-3m", "share_of_atoms": 0.833, "formation_energy_eV_per_atom": -0.266, "structure_is_from": "the Materials Project"}, {"formula": "ScCu", "space_group": "Pm-3m", "share_of_atoms": 0.167, "formation_energy_eV_per_atom": -0.27, "structure_is_from": "the Materials Project"}], "energy_above_that_mixture_meV_per_atom": 8}, "notes_on_the_results": {"notes": ["The relaxed crystal is itself among the listed phases, one from Alexandria.", "No lower state came from starting with parallel or opposed spins."]}, "run_times": {"relaxation_and_ground_state": ["The learned potential PET-MAD, first guess at the structure, which DFT may not use (12 atoms): 8 s on 4 vCPUs (AMD EPYC).", "r²SCAN single point, 9 runs (12 atoms): from 9 s (144 k-points, light settings) to 22 s (135 k-points, spin-polarised, light settings) on 4 vCPUs (AMD EPYC), summing to 2.5 min.", "r²SCAN single point, 3 runs: from 9 s (12 atoms, 135 k-points, spin-polarised, light settings) to 19 s (24 atoms, 72 k-points, spin-polarised, light settings) on 16 vCPUs (AMD EPYC), summing to 39 s.", "r²SCAN relaxation, 2 runs (12 atoms, 4 steps): 11 s (160 k-points) and 17 s (432 k-points) on 16 vCPUs (AMD EPYC).", "r²SCAN single point with band energies (12 atoms, 192 k-points, bands at 175 k-points): 18 s on 16 vCPUs (AMD EPYC).", "Together these used 33 vCPU-minutes."]}}